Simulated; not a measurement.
{"subject": "GaAs with Te on 6.25% of the As sites (1.4×10²¹ cm⁻³)", "series": ["Dopants on 6.25% of the As sites of GaAs (1.4×10²¹ cm⁻³)", "Te on As in GaAs"], "host": {"name": "GaAs", "space_group": "F-43m", "conventional_vectors_ang": {"a": [5.668, 0.0, 0.0], "b": [0.0, 5.668, 0.0], "c": [0.0, 0.0, 5.668]}, "about": "Its lattice was relaxed beforehand in our DFT code, with r²SCAN.", "conduction_edge_at": "Γ", "valence_edge_at": "Γ"}, "cell": {"about": "One neutral dopant in a periodic cell with the undoped lattice, so the dopants form an ordered array, all of them substitutional, with no pairs, clusters or compensating defects. It doesn't show whether so much can be dissolved, or how much of it would be active in a real sample. In particular, one neutral dopant can't form a negative DX centre by taking another's electron.", "formula": "Ga16As15Te", "nearest_dopants_apart_ang": 9.8, "vectors_ang": [[-5.668, 5.668, 5.668], [5.668, -5.668, 5.668], [5.668, 5.668, -5.668]]}, "structure": {"method": "r²SCAN in VASP 6.6.1 (our patched build), on a k-mesh of 3×3×3, through Γ, with our own optimiser. PBEsol first relaxed 6 starts with no symmetry in a cell of 64 atoms: the dopant on its site, with its neighbours moved out or in, with a bond broken in either of two ways, and shaken. r²SCAN then relaxed the lowest few there, each with the symmetry that it nearly had, and the best once more with no symmetry and a bond stretched. The lowest, and up to three others that might be lower at this concentration, were then relaxed in this cell. A form with less symmetry is taken only if it's lower by about 0.03 eV. In r²SCAN, a dopant whose valence differs from the replaced atom's began with a moment, and unless one is given lost it, or was lower without it. A hybrid's own relaxation, which wasn't run, might trap a carrier that this leaves free.", "site": "As site, beside 4 Ga", "point_group": "-43m", "keeps_the_site's_symmetry": true, "dopant's_move_ang": 0.0, "bonds_ang": ["Ga 2.677", "Ga 2.677", "Ga 2.677", "Ga 2.677"], "the_replaced_atom's_bonds_ang": ["Ga 2.454", "Ga 2.454", "Ga 2.454", "Ga 2.454"], "atoms_near_the_dopant_ang": ["Te 0.000 0.000 0.000", "Ga -1.546 -1.546 -1.546", "Ga 1.546 1.546 -1.546", "Ga 1.546 -1.546 1.546", "Ga -1.546 1.546 1.546", "As -0.013 -2.859 2.859", "As -0.013 2.859 -2.859", "As -2.859 -0.013 2.859", "As 2.859 2.859 0.013", "As 2.859 0.013 2.859", "As -2.859 2.859 -0.013", "As 0.013 2.859 2.859", "As 0.013 -2.859 -2.859", "As 2.859 -0.013 -2.859", "As 2.859 -2.859 -0.013", "As -2.859 0.013 -2.859", "As -2.859 -2.859 0.013"]}, "lattice_strain": {"method": "r²SCAN in VASP 6.6.1 (our patched build): the doped cell's stress, less the undoped cell's and corrected for the plane waves' cutoff and the forces left on its atoms, over the host's stiffness. This is the strain that would free the cell, to first order, averaged over the dopant's orientations. It includes the free carriers' own effect. The bands below are at the undoped lattice, and the gap's further change is the undoped host's under this strain, in r²SCAN.", "known_error": "Against measured lattices, for 17 dopants in Si, Ge, diamond, GaAs, GaSb and two oxides, the median error in the strain over the dopants' density was 0.25 Å³, or 9%, with every sign right, which passed our check. In those oxides, Nb's in SrTiO₃ was 1% too large, and Sn's in In₂O₃ 37% too small. It has no layered host. ", "mean_linear_strain_percent": 0.873, "linear_strain_over_the_dopants'_density_ang3": 6.36, "gap's_further_change_eV": -0.209}, "bands": {"method": "Each method is a self-consistent run in VASP 6.6.1 (our patched build) on the structure above, with a Gaussian smearing of 0.08 eV and no spin–orbit coupling. Our own script unfolds its orbitals by projecting them on the host's Bloch states. A doped cell's band edge is where most of the weight of the host's edge state has gone, so the dopant's own states may lie in the gap beyond it. Where the dopant splits degenerate states, an edge or valley is the mean of those that fold onto one k-point of the cell. Changes are from the same cell with no dopant, and an edge's own shift is against the mean potential at the cores of the host's atoms beyond the dopant's neighbours. A share on an atom is that of the weight within all the atoms' spheres. Carriers count as free where over half of their orbital (or 35%, if that gives a whole number of them) lies on the host's few states nearest the edge, or nearly all on its nearest dozen, and the edge itself holds some. Two filled orbitals that share one such state evenly count as one. The plane waves reach 430 eV, with the PAW files As_GW, Ga_d_GW and Te_GW. The undoped host's Fermi surface for that many carriers comes from fine k-meshes of its primitive cell, in the same method, at 0 K, and gives the rigid bands' values. The unfolded band's shift and slope at 4 pairs of k-points then give the values with the dopant, and those with the same carriers in a uniform background in its place. Those points lie away from the array's Bragg planes, on HSE06's surface for the nearest of 0.5, 1, 2 or 3 carriers in the cell. An ordered array also slows an orbital just by mixing in the host's states that it folds nearby, as a random alloy wouldn't. So the slope is divided by that which the same mixture of up to 14 of the nearest would have in the rigid bands. The Fermi level and the edges keep the array's repulsion between those states, except among nearly level ones, whose mean is taken. The optical mass is ne²/ε₀ωp², with ωp unscreened, so a measured plasma edge lies lower by about √ε∞. It has no enhancement by phonons. None of these functionals has the carriers' dynamical screening, which narrows a real doped crystal's gap, and only the hybrid has part of their exchange. The absorption edge is the lowest vertical transition that the carriers don't block, whether or not it's allowed, with no excitons or band tails. The band that holds no carriers is taken to shift as its edge does. The array folds host states near the conduction edge onto each other, and the dopant's self-consistent potential mixes them. The scattering potential is the root-mean-square matrix element between those that first become nearly level, about 0.41 eV from the edge and 1.11 Å⁻¹ apart, times the cell's volume. Where a second band is nearly level at the same wavevector, the mean includes the element with it too, which may be zero by symmetry. In the Born approximation the rate of scattering between them goes as its square. It isn't a mobility, and says nothing of scattering between other states. It's left out where the dopant mixes them strongly with further levels.", "known_error": "The masses missed our check against measured plasma energies: for 10 pairs of host and dopant, HSE06's median error was 32%, and the meta-GGAs' 19 to 34%. In HSE06, Mo in In₂O₃ got no mass, and counts as a miss. P in Ge was within 1%, Sn in In₂O₃ about 10% too light, C in GaAs 45% too heavy, and Nb in SrTiO₃ 65% too light. Two labs' masses for Al in ZnO themselves differ by a factor of 1.8. The rise of the absorption edge, or of the Fermi level over the valence edge, missed our check: for 10 donors in oxides and GaN, HSE06's was always above the measured one, by a median of 0.24 eV, or 82%, and the meta-GGAs' by 0.23 to 0.29 eV. It had the right order in 39 of the 41 pairs of one lab's samples that differ by over 0.05 eV. The gap's narrowing by carriers missed our check: for Si in β-Ga₂O₃ and Zn in GaAs, HSE06 gave only about 12% of that inferred from measurements, and the meta-GGAs about 5%. In our tests on F in ZnO and Al in Si, a cutoff of 620 eV with finer grids moved the meta-GGAs' change of gap, Fermi level and mass by at most 1%. For Al in 54 atoms of Si, a finer k-mesh moved HSE06's by 3%, 1% and under 1%. The array's shape matters. For 147 dopants in two shapes of cell, scaled to one concentration, r²SCAN's change of gap differed by a median of 0.012 eV (28% of it), and for one in ten by over 0.04 eV, or more than its own size. Between two shapes of cell, for 120 donors and acceptors in r²SCAN, the dopant's effect on the Fermi level differed by a median of 0.006 eV (2% of its depth), and for one in ten by over 0.04 eV (9%). Its effect on the mass differed by under 4% of the mass for nine in ten. ", "HSE06, a screened hybrid": {"k_mesh": "2×2×2, shifted off Γ", "spin": "It was run without spin.", "outcome": "Each dopant gives 1 free electron to the host's conduction band, or 1.4×10²¹ cm⁻³.", "undoped_gap_eV": 1.3, "gap_change_eV": 0.056, "conduction_edge": {"shift_eV": -0.025, "weight_kept_percent": 94, "on_the_dopant_percent": 1.6}, "valence_edge": {"shift_eV": -0.08, "weight_kept_percent": 99, "on_the_dopant_percent": 6.0}, "next_valleys": [{"band": "conduction", "at": "L", "from_the_edge_when_undoped_eV": 0.414, "change_eV": -0.03}], "free_electrons": {"with_the_dopant": {"fermi_level_above_the_conduction_edge_eV": 0.792, "fermi_level_above_the_valence_edge_eV": 2.148, "absorption_edge's_rise_eV": 0.896, "optical_mass_in_electron_masses": 0.235, "unscreened_plasma_energy_eV": 2.84}, "undoped_in_a_uniform_background": {"gap_change_eV": -0.014, "fermi_level_above_the_conduction_edge_eV": 0.833, "absorption_edge's_rise_eV": 0.866, "optical_mass_in_electron_masses": 0.232, "unscreened_plasma_energy_eV": 2.86}, "undoped_with_rigid_bands": {"fermi_level_above_the_conduction_edge_eV": 0.851, "absorption_edge's_rise_eV": 0.899, "optical_mass_in_electron_masses": 0.234, "unscreened_plasma_energy_eV": 2.85, "states_at_the_fermi_level_per_eV_cm3": 7.5e+21}}, "band_at_the_fermi_surface": {"slope_over_the_undoped_band's": 1.0, "at_each_pair_of_k_points": [1.02, 0.99, 0.99, 0.99], "with_only_the_seven_nearest_put_down_to_the_array": 0.99, "with_the_array's_own_slowing": 0.99, "weight_kept_percent": 98, "on_the_dopant_percent": 3.9, "mostly_in_its_shell": "p", "on_the_replaced_atom_when_undoped_percent": 2.4}, "scattering_potential_for_electrons_eV_ang3": 11.0}, "r²SCAN, a meta-GGA": {"k_mesh": "6×6×6, shifted off Γ", "spin": "It was run without spin.", "outcome": "Each dopant gives 1 free electron to the host's conduction band, or 1.4×10²¹ cm⁻³.", "gap_change_eV": 0.065, "conduction_edge": {"shift_eV": -0.033, "weight_kept_percent": 96, "on_the_dopant_percent": 1.7}, "valence_edge": {"shift_eV": -0.098, "weight_kept_percent": 99, "on_the_dopant_percent": 5.9}, "next_valleys": [{"band": "conduction", "at": "L", "from_the_edge_when_undoped_eV": 0.411, "change_eV": -0.037}], "free_electrons": {"with_the_dopant": {"fermi_level_above_the_conduction_edge_eV": 0.82, "fermi_level_above_the_valence_edge_eV": 1.81, "absorption_edge's_rise_eV": 0.934, "optical_mass_in_electron_masses": 0.234, "unscreened_plasma_energy_eV": 2.84}, "undoped_in_a_uniform_background": {"gap_change_eV": -0.008, "fermi_level_above_the_conduction_edge_eV": 0.868, "absorption_edge's_rise_eV": 0.909, "optical_mass_in_electron_masses": 0.232, "unscreened_plasma_energy_eV": 2.86}, "undoped_with_rigid_bands": {"fermi_level_above_the_conduction_edge_eV": 0.879, "absorption_edge's_rise_eV": 0.928, "optical_mass_in_electron_masses": 0.233, "unscreened_plasma_energy_eV": 2.85, "states_at_the_fermi_level_per_eV_cm3": 7.6e+21}, "rigid_bands'_change_with_spin_orbit_coupling": {"fermi_level's_depth_eV": -0.001, "optical_mass_percent": 0}}, "band_at_the_fermi_surface": {"slope_over_the_undoped_band's": 0.99, "at_each_pair_of_k_points": [1.01, 0.99, 0.99, 0.99], "with_only_the_seven_nearest_put_down_to_the_array": 0.99, "with_the_array's_own_slowing": 0.99, "weight_kept_percent": 98, "on_the_dopant_percent": 3.9, "mostly_in_its_shell": "p", "on_the_replaced_atom_when_undoped_percent": 2.4}, "scattering_potential_for_electrons_eV_ang3": 12.0}, "TASK, a meta-GGA made for band gaps": {"k_mesh": "6×6×6, shifted off Γ", "spin": "It was run without spin.", "outcome": "Each dopant gives 1 free electron to the host's conduction band, or 1.4×10²¹ cm⁻³.", "gap_change_eV": 0.052, "conduction_edge": {"shift_eV": -0.044, "weight_kept_percent": 95, "on_the_dopant_percent": 1.5}, "valence_edge": {"shift_eV": -0.096, "weight_kept_percent": 99, "on_the_dopant_percent": 5.7}, "next_valleys": [{"band": "conduction", "at": "L", "from_the_edge_when_undoped_eV": 0.34, "change_eV": -0.035}], "free_electrons": {"with_the_dopant": {"fermi_level_above_the_conduction_edge_eV": 0.754, "fermi_level_above_the_valence_edge_eV": 2.344, "absorption_edge's_rise_eV": 0.868, "optical_mass_in_electron_masses": 0.238, "unscreened_plasma_energy_eV": 2.82}, "undoped_in_a_uniform_background": {"gap_change_eV": -0.02, "fermi_level_above_the_conduction_edge_eV": 0.802, "absorption_edge's_rise_eV": 0.843, "optical_mass_in_electron_masses": 0.236, "unscreened_plasma_energy_eV": 2.84}, "undoped_with_rigid_bands": {"fermi_level_above_the_conduction_edge_eV": 0.816, "absorption_edge's_rise_eV": 0.877, "optical_mass_in_electron_masses": 0.237, "unscreened_plasma_energy_eV": 2.82, "states_at_the_fermi_level_per_eV_cm3": 6.2e+21}}, "band_at_the_fermi_surface": {"slope_over_the_undoped_band's": 1.0, "at_each_pair_of_k_points": [1.01, 0.99, 0.99, 0.99], "with_only_the_seven_nearest_put_down_to_the_array": 0.99, "with_the_array's_own_slowing": 0.99, "weight_kept_percent": 98, "on_the_dopant_percent": 3.8, "mostly_in_its_shell": "p", "on_the_replaced_atom_when_undoped_percent": 2.4}, "scattering_potential_for_electrons_eV_ang3": 12.0}, "LAK, a meta-GGA made for gaps and bonding": {"k_mesh": "6×6×6, shifted off Γ", "spin": "It was run without spin.", "outcome": "Each dopant gives 1 free electron to the host's conduction band, or 1.4×10²¹ cm⁻³.", "gap_change_eV": 0.048, "conduction_edge": {"shift_eV": -0.044, "weight_kept_percent": 95, "on_the_dopant_percent": 1.6}, "valence_edge": {"shift_eV": -0.091, "weight_kept_percent": 99, "on_the_dopant_percent": 5.7}, "next_valleys": [{"band": "conduction", "at": "L", "from_the_edge_when_undoped_eV": 0.276, "change_eV": -0.031}], "free_electrons": {"with_the_dopant": {"fermi_level_above_the_conduction_edge_eV": 0.652, "fermi_level_above_the_valence_edge_eV": 2.104, "absorption_edge's_rise_eV": 0.742, "optical_mass_in_electron_masses": 0.249, "unscreened_plasma_energy_eV": 2.76}, "undoped_in_a_uniform_background": {"gap_change_eV": -0.011, "fermi_level_above_the_conduction_edge_eV": 0.697, "absorption_edge's_rise_eV": 0.729, "optical_mass_in_electron_masses": 0.247, "unscreened_plasma_energy_eV": 2.77}, "undoped_with_rigid_bands": {"fermi_level_above_the_conduction_edge_eV": 0.701, "absorption_edge's_rise_eV": 0.744, "optical_mass_in_electron_masses": 0.247, "unscreened_plasma_energy_eV": 2.77, "states_at_the_fermi_level_per_eV_cm3": 8.1e+21}}, "band_at_the_fermi_surface": {"slope_over_the_undoped_band's": 0.99, "at_each_pair_of_k_points": [1.0, 0.99, 0.99, 0.99], "with_only_the_seven_nearest_put_down_to_the_array": 0.99, "with_the_array's_own_slowing": 0.99, "weight_kept_percent": 98, "on_the_dopant_percent": 4.2, "mostly_in_its_shell": "p", "on_the_replaced_atom_when_undoped_percent": 2.4}, "scattering_potential_for_electrons_eV_ang3": 11.0}, "agreement": "The methods agree on the number of free carriers. At the undoped lattice the gap widens in HSE06, r²SCAN, TASK and LAK. Against the rigid bands', the optical mass changes by no more than 8% in HSE06, r²SCAN, TASK and LAK."}, "run_times": ["PBEsol relaxation of a doped cell in VASP, 6 runs (64 atoms): 177 to 380 s each on 8 vCPUs (AMD EPYC, Intel Xeon).", "r²SCAN relaxation of a doped cell in VASP, 3 runs (64 atoms): 1,786 to 2,990 s each on 32 vCPUs (AMD EPYC).", "r²SCAN relaxation of a doped cell in VASP (32 atoms): 688 s on 8 vCPUs (AMD EPYC).", "r²SCAN bands of the doped cell in VASP (32 atoms): 640 s on 16 vCPUs (AMD EPYC).", "r²SCAN stress of the doped cell in VASP (32 atoms): 642 s on 16 vCPUs (AMD EPYC).", "r²SCAN stress of the undoped cell in VASP (32 atoms): 564 s on 16 vCPUs (Intel Xeon).", "r²SCAN bands of the undoped cell in VASP (32 atoms): 612 s on 16 vCPUs (AMD EPYC).", "r²SCAN bands of the undoped cell with carriers in a uniform background in VASP (32 atoms): 611 s on 16 vCPUs (AMD EPYC).", "TASK bands of the doped cell in VASP (32 atoms): 796 s on 16 vCPUs (AMD EPYC).", "TASK bands of the undoped cell in VASP (32 atoms): 593 s on 16 vCPUs (AMD EPYC).", "TASK bands of the undoped cell with carriers in a uniform background in VASP (32 atoms): 510 s on 16 vCPUs (AMD EPYC).", "LAK bands of the doped cell in VASP (32 atoms): 905 s on 16 vCPUs (AMD EPYC).", "LAK bands of the undoped cell in VASP (32 atoms): 510 s on 16 vCPUs (Intel Xeon).", "LAK bands of the undoped cell with carriers in a uniform background in VASP (32 atoms): 699 s on 16 vCPUs (AMD EPYC).", "HSE06 bands of the doped cell in VASP (32 atoms): 1,085 s on 32 vCPUs (Intel Xeon).", "HSE06 bands of the undoped cell in VASP (32 atoms): 886 s on 32 vCPUs (AMD EPYC).", "HSE06 bands of the undoped cell with carriers in a uniform background in VASP (32 atoms): 1,228 s on 32 vCPUs (AMD EPYC)."]}